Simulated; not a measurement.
{"formula": "Pd2Ag9Au", "space_group": "P-1", "property": "Bader charges", "method": {"name": "r²SCAN, with Bader's analysis of the density", "program": "our DFT code", "known_error": "In our tests on over 100 crystals, our DFT code's and VASP's mean charges of an element differed by 0.01 e in the median, and by about 0.3 e at most, in perchlorates, where our DFT code's match a calculation with all the electrons."}, "notes": ["A Bader charge is not an oxidation state: in a salt it's usually smaller, and in an alloy it also counts how the atoms share the space.", "Our own script averages the atoms' charges, and gives any maximum of the density on a bond between two like atoms of a non-metal or metalloid to those atoms.", "Electrons between the atoms, as in an electride, count as an atom's unless the density has a maximum there.", "The values leave out spin–orbit coupling."], "values": {"mean_charges_e": {"Pd": -0.18, "Ag": 0.07, "Au": -0.31}, "mean_basin_volumes_Å3": {"Pd": 17.0, "Ag": 16.5, "Au": 19.2}}, "structure": {"cell": {"a": 4.979, "b": 6.429, "c": 6.445, "alpha": 84.42, "beta": 82.35, "gamma": 82.43}, "sites": [["Pd", "2i", 0.2499, 0.9151, 0.5831], ["Ag", "1a", 0, 0, 0], ["Ag", "2i", 0.0034, 0.6716, 0.3344], ["Ag", "2i", 0.2491, 0.5852, 0.9143], ["Ag", "2i", 0.251, 0.2456, 0.2535], ["Ag", "2i", 0.4963, 0.1648, 0.8296], ["Au", "1h", 0.5, 0.5, 0.5]], "relaxed_in": "r²SCAN", "starting_structure": "a calculated one from the Alexandria database"}, "ground_state": {"method": "r²SCAN", "program": "our DFT code", "energy_above_hull_meV_per_atom": 13, "magnetic_order": "none"}, "run_times": {"this_property": ["Our DFT code, r²SCAN single point with Bader charges (12 atoms, 480 k-points): 43 s on 16 vCPUs (Intel Xeon)."]}}